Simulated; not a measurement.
{"formula": "Ce2UNpN4", "space_group": "P2/m", "property": "electric field gradients and quadrupole couplings", "method": {"name": "r²SCAN", "program": "dft", "known_error": "In our tests on 74 crystals, none a known magnet or with a U, 83 quadrupole couplings lay typically 10% from the measured ones, but small ones can be far off, and in four salts with nearly degenerate d orbitals Fe's Mössbauer splittings were mostly 1.6 to 3 times too large."}, "notes": ["The gradients are for atoms at rest. Vzz is the tensor's principal value of largest size. A coupling is the size of eQVzz/h, for the isotope's tabulated quadrupole moment Q (Stone, IAEA, INDC(NDS)-0833, 2021). A site's number counts its element's sites in the structure's order.", "Spin–orbit coupling is left out, which can move the gradients at and beside Ce, U and Np. In our tests it moved some heavy elements' by next to nothing, and Bi's in Bi₂Se₃ by over half.", "The remaining notes are on the crystal's structure and ground state.", "r²SCAN leaves the 4f electron of trivalent Ce at the Fermi level, which can make an insulator a metal. A partly filled 4f shell has several states in r²SCAN, and a calculation can end in one that is up to 0.1 eV per atom above the lowest.", "A partly filled 5f shell has several states in r²SCAN, and a calculation can end in one that is up to 0.1 eV per atom above the lowest, with another gap and another ranking of the magnetic orders. In our tests, r²SCAN's volumes for metals with moments on uranium, plutonium or americium ran from 6% too small to 15% too large. In our tests against measurement, r²SCAN bound U₂N₃ too strongly, by 0.12 to 0.15 eV per atom, though it had UN's formation energy right.", "The ground state's moments on uranium and neptunium are the spins alone, without the orbital moments that spin–orbit coupling brings. The real moments on uranium and neptunium, and their order, may be quite different, and in many such metals they vanish.", "DFT can miss strong correlation in the 5f bands of uranium and neptunium, so the real states at the Fermi level may be quite different.", "r²SCAN can give a metal moments that are too large, or that the real one lacks, and can choose the wrong order."], "caution": "Some of these results are doubtful; see the notes after them.", "structure": {"cell": {"a": 6.096, "b": 3.524, "c": 6.145, "beta": 109.25}, "sites": [["Ce", "1a", 0, 0, 0], ["Ce", "1e", 0.5, 0.5, 0], ["U", "1f", 0, 0.5, 0.5], ["Np", "1g", 0.5, 0, 0.5], ["N", "2m", 0.2319, 0, 0.7226], ["N", "2n", 0.2479, 0.5, 0.2745]], "relaxed_in": "r²SCAN", "starting_structure": "a calculated one from the Alexandria database"}, "values": {"sites": {"Ce1": {"Vzz_1e21_V_per_m2": null}, "Ce2": {"Vzz_1e21_V_per_m2": null}, "U": {"Vzz_1e21_V_per_m2": null}, "Np": {"Vzz_1e21_V_per_m2": null}, "N1": {"Vzz_1e21_V_per_m2": 0.12, "asymmetry": 0.62, "isotope": "14N", "quadrupole_coupling_size_MHz": 0.061, "highest_NQR_line_MHz": 0.055}, "N2": {"Vzz_1e21_V_per_m2": -0.11, "asymmetry": 0.96, "isotope": "14N", "quadrupole_coupling_size_MHz": 0.053, "highest_NQR_line_MHz": 0.052}}}, "ground_state": {"method": "r²SCAN", "program": "dft", "energy_above_hull_meV_per_atom": 0, "magnetic_order": "antiferromagnetic", "kind_of_order_is_decided_in_this_method": false}, "notes_on_the_results": {"notes": ["In 10²¹ V/m², Vzz comes out as −6.96 (asymmetry 0.22) at Ce1, −5.97 (asymmetry 0.23) at Ce2, +16.6 (asymmetry 0.89) at U and +18.6 (asymmetry 0.36) at Np. That isn't given as a value, since the f shell may be partly filled, and this calculation can't be relied on for which of its orbitals are filled.", "By Löwdin's projections, N1's p orbital along the axis of Vzz holds 1.33 electrons, and the two across it 1.34 each on average; N2's p orbital along the axis of Vzz holds 1.34 electrons, and the two across it 1.34 each on average. These counts move charge from anions to cations, so they compare only between sites with like neighbours, and to about 0.03 electron. In our tests an imbalance of under 0.2 electron followed the gradient poorly.", "The gradients are those of the magnetic state, whose order, uneven filling of the orbitals or slight distortion can give a site a gradient or an asymmetry that the structure's symmetry forbids. Where it makes a site's atoms differ, the largest is given. Vzz runs from −0.082 to +0.123 at N1 and from −0.106 to −0.070 at N2. An NQR line leaves out the hyperfine field of that order, which would split it.", "Where the asymmetry is near 1, Vzz's sign and axis say little.", "The remaining notes are on the crystal's structure and ground state.", "The magnetic order is undecided, since the lowest states are too close to rank with confidence."]}, "run_times": {"this_property": ["r²SCAN single point with electric field gradients (16 atoms, 792 k-points, spin-polarised): 4.5 min on 32 vCPUs (AMD EPYC).", "r²SCAN single point with electric field gradients (16 atoms, 336 k-points, spin-polarised): 3.7 min on 16 vCPUs (AMD EPYC).", "r²SCAN single point (16 atoms, 384 k-points, spin-polarised): 9.5 min on 16 vCPUs (Intel Xeon).", "Together these used 5.9 vCPU-hours."]}}